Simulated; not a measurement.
{"formula": "Li3BrCl2", "space_group": "Fdd2", "property": "effective masses", "method": {"name": "r²SCAN without spin–orbit coupling or phonons, as the bare bands' conductivity masses, averaged over each edge's carriers at 300 K", "program": "The DFT code and BoltzTraP2 26.3.1", "known_error": "We have no test on bands as narrow as its holes', whose masses depend strongly on the functional, and whose real carriers often hop as small polarons, while in our tests the electrons' masses of 12 semiconductors were 8% off HSE06's."}, "notes": ["A carrier's mass is the harmonic mean over directions.", "The distance to the next band is the least at one k-point, among the states within 0.1 eV of the edge.", "The remaining notes are on the crystal's structure and ground state.", "The gap of a halide in r²SCAN is typically 25 to 35% too narrow, by our tests."], "values": {"electron_mass_mₑ": 0.49, "electron_density_of_states_mass_mₑ": 0.48, "effective_density_of_conduction_states_at_300_K_per_cm3": 8.4e+18, "conduction_bottom_at": "Γ", "distance_to_the_next_conduction_band_eV": 0.4, "hole_mass_mₑ": 4.4, "hole_masses_by_direction_mₑ": {"along c": 2.9, "along a": 3.5, "along b": 24}, "hole_density_of_states_mass_mₑ": 4.4, "effective_density_of_valence_states_at_300_K_per_cm3": 2.3e+20, "valence_top_at": "Γ", "distance_to_the_next_valence_band_eV": 0.0}, "structure": {"cell": {"a": 7.914, "b": 23.735, "c": 11.179}, "sites": [["Li", "16b", -0.0006, 0.2445, 0], ["Li", "16b", 0.0109, 0.4197, 0.9932], ["Li", "16b", 0.0114, 0.0825, 0.9891], ["Br", "16b", 0.0009, 0.1688, 0.3694], ["Cl", "8a", 0, 0, 0.3689], ["Cl", "8a", 0, 0, 0.8685], ["Cl", "16b", -0.0002, 0.1654, 0.8691]], "relaxed_in": "r²SCAN", "starting_structure": "a calculated one from the Alexandria database"}, "ground_state": {"method": "r²SCAN", "program": "dft", "energy_above_hull_meV_per_atom": 8, "magnetic_order": "none"}, "run_times": {"this_property": ["r²SCAN single point with band energies, 5 runs (24 atoms, 25 k-points): from 10 s (bands at 27 k-points) to 3.0 min (bands at 320 k-points) on 16 vCPUs, summing to 5.5 min.", "r²SCAN single point with band energies (24 atoms, 25 k-points, bands at 5 k-points): 30 s on 4 vCPUs (Intel Xeon).", "BoltzTraP2, band interpolation and Boltzmann transport (24 atoms, 10 bands, 353 irreducible k-points): 8 s on 4 vCPUs (AMD EPYC).", "Together these used 91 vCPU-minutes."]}}